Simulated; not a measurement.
{"formula": "Na3SmMn3O3(AsO4)3", "space_group": "P6_3/m", "property": "refractive index and optical absorption", "method": {"name": "r²SCAN+U by independent particles, moved to HSE06's gap, without excitons, local fields, phonons or spin–orbit coupling", "program": "our DFT code", "known_error": "We have no test on magnets or with 4f electrons held in the core, and in our tests on 54 other crystals with direct gaps over 1.2 eV, it missed the refractive index measured below the gap by 3% on average."}, "notes": ["In a magnet one shift for all transitions is crude, and those within an ion's own shell, which colour many such crystals, are missing. The 4f electrons of Sm are held in the core, so every transition from or to them is missing, and the real crystal can absorb light below these onsets.", "The onsets share the error of HSE06's gap. In our tests on 44 magnetic insulators of 3d metals, HSE06 missed the measured gap, mostly an edge of absorption, by 0.7 eV on average, and was usually too wide.", "The remaining notes are on the crystal's structure and ground state.", "Sm is calculated as trivalent, with its 4f electrons held in the core, so their moment and levels are left out. Its PAW file is pslibrary's, regenerated with an added f projector that was set by agreement with VASP.", "Sm's empty 4f level may really lie below the conduction band, and narrow the gap.", "In our tests on oxides, the gap in r²SCAN with a U missed measured ones by 0.5 eV on average, and was about as often too wide as too narrow.", "r²SCAN+U can choose the wrong magnetic order, or give one to a crystal that really has none."], "structure": {"cell": {"a": 11.114, "c": 6.005}, "sites": [["Na", "6h", 0.1024, 0.2628, 0.25], ["Sm", "2c", "1/3", "2/3", 0.25], ["Mn", "6g", 0.5, 0, 0], ["As", "6h", 0.3993, 0.2134, 0.25], ["O", "6h", 0.0868, 0.6136, 0.25], ["O", "6h", 0.2294, 0.1532, 0.25], ["O", "6h", 0.4164, 0.0707, 0.25], ["O", "12i", 0.1754, 0.4837, 0.5199]], "relaxed_in": "r²SCAN+U (U = 1.7 eV on Mn)", "starting_structure": "a measured one from the Crystallography Open Database"}, "values": {"refractive_index_at_long_wavelengths": 1.83, "electronic_permittivity": 3.35, "refractive_index_at_589_nm": 1.88, "refractive_index_at_589_nm_by_polarisation": {"across c": 1.84, "along c": 1.95}, "birefringence_at_long_wavelengths": 0.093, "birefringence_at_589_nm": 0.111, "abbe_number": 22, "onset_of_direct_absorption_at_1_per_μm_eV": 3.22, "onset_above_band_gap_eV": 0.16, "onset_of_direct_absorption_at_10_per_μm_eV": 4.49, "direct_absorption_at_589_nm_per_μm": 0, "efficiency_of_an_ideal_solar_cell_0.5_μm_thick_by_direct_absorption_percent": 2.6}, "ground_state": {"method": "r²SCAN+U", "program": "our DFT code", "energy_above_hull_meV_per_atom": 0, "magnetic_order_without_4f_moments": "ferromagnetic"}, "notes_on_the_results": {"notes": ["Every transition is moved up by 1.49 eV, which makes the least direct gap 3.16 eV, as in HSE06. The band gap in HSE06 is 3.06 eV, and without phonons nothing is absorbed between the two.", "The transition across r²SCAN+U's least direct gap, at H, is forbidden or nearly so: its Kane energy 2|p|²/m is under 0.01 eV. The first transition at that point whose mean Kane energy is 1 eV or more lies 1.34 eV higher.", "The polarisations' onsets lie close together: their spread, from where one reaches 1 per μm to where all do, is 0.04 eV.", "Up to 10 eV, the mean ε₂, smoothed by 0.1 eV, has peaks of 0.64 at 3.7 eV, 1.7 at 4.8 eV and 3.2 at 9.1 eV.", "Sunlight (AM1.5G) offers 1.6 mA/cm² above the band gap of 3.06 eV, of which a film 500 nm thick on a mirror, with no reflection at its front, absorbs 1.0 by direct transitions. With only the radiative loss of a perfect absorber with that gap, a film's efficiency would be 2.6%."]}, "run_times": {"this_property": ["Our DFT code, HSE06 single point with band energies (50 atoms, 16 k-points, bands at 3 k-points, spin-polarised): 11 min on 32 vCPUs (AMD EPYC).", "Our DFT code, r²SCAN+U single point with independent-particle optics (50 atoms, 96 k-points, 411 bands, k·p interpolation between the k-points, spin-polarised): 3.2 min on 16 vCPUs (AMD EPYC).", "Our DFT code, r²SCAN+U single point with independent-particle optics (50 atoms, 96 k-points, 1 k-point for the optics, 109 empty bands, spin-polarised): 2.1 min on 16 vCPUs (AMD EPYC).", "Together these used 7.0 vCPU-hours."]}}